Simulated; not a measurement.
{"material": "amorphous Al₆₂Si₂₈Zr₁₀ oxide", "nominal_atomic_percent": {"Al": 23.05, "O": 62.83, "Si": 10.41, "Zr": 3.72}, "how_its_cells_were_made": "The learned potential PET-MAD-S 1.6 cooled 6 melts of about 100 atoms (starting temperature 3400 to 4200 K) at 75 to 93 K/ps, with its pressure corrected to DFT's, to 45% of their starting temperature, and then to 300 K in a few ps. VASP, in r²SCAN+rVV10 without spin, then relaxed each glass's atoms and volume at 0 K. Springs kept the hot anions from pairing. So fast a quench leaves more disorder than a real glass has, and the composition may really crystallise or unmix.", "cell": "Number 5 of 6. One cell's values scatter about the glass's.", "atoms_in_the_cell": {"Al": 22, "O": 61, "Si": 10, "Zr": 4}, "structure": {"method": "A learned potential's quench, last relaxed in r²SCAN+rVV10 by our DFT code.", "cubic_cell_side_angstrom": 10.664, "positions_angstrom": {"Al": [[6.14, 1.35, 10.52], [10.25, 3.25, 0.62], [6.44, 5.28, 2.81], [3.41, 10.39, 10.38], [6.27, 6.97, 5.33], [7.21, 0.17, 3.78], [10.0, 2.66, 6.14], [6.83, 6.51, 10.41], [2.56, 0.29, 2.62], [0.98, 9.59, 9.21], [0.68, 5.97, 0.88], [4.64, 2.7, 6.9], [2.97, 2.6, 0.33], [0.47, 6.63, 8.2], [7.4, 9.8, 6.31], [2.13, 9.24, 4.65], [9.83, 4.76, 3.27], [1.73, 8.23, 1.47], [1.8, 6.19, 3.82], [4.6, 0.81, 5.13], [5.91, 8.93, 9.1], [5.36, 4.05, 0.35]], "O": [[2.03, 6.53, 1.95], [0.12, 7.67, 0.93], [0.25, 3.42, 3.64], [4.27, 0.92, 6.96], [8.03, 4.31, 2.89], [9.16, 10.09, 6.9], [0.24, 0.58, 8.84], [10.11, 1.28, 5.17], [6.37, 8.39, 0.21], [9.83, 9.24, 9.79], [6.39, 7.19, 8.78], [2.9, 2.65, 3.0], [9.34, 4.25, 5.71], [7.26, 5.82, 6.32], [5.11, 10.46, 10.04], [9.16, 2.31, 1.51], [6.47, 8.47, 6.01], [10.16, 4.83, 1.4], [8.58, 6.84, 10.45], [0.07, 6.12, 3.77], [8.47, 9.94, 4.61], [3.41, 0.05, 4.16], [2.15, 9.22, 2.78], [4.43, 8.93, 8.07], [6.53, 6.69, 3.7], [2.11, 2.64, 9.39], [6.4, 10.07, 2.43], [1.78, 5.82, 7.32], [2.12, 9.17, 0.03], [1.26, 8.2, 8.2], [1.28, 2.92, 1.17], [8.73, 1.97, 7.33], [7.52, 0.13, 0.12], [5.15, 4.11, 3.13], [8.28, 4.41, 8.13], [10.16, 2.85, 9.62], [3.49, 4.38, 0.24], [0.93, 5.77, 9.79], [0.48, 9.52, 5.06], [1.01, 0.96, 2.89], [0.7, 2.76, 7.23], [6.24, 0.31, 5.28], [4.32, 2.63, 5.14], [3.9, 6.37, 8.68], [3.06, 0.85, 1.01], [6.62, 2.79, 1.1], [2.62, 10.63, 8.78], [3.98, 4.02, 7.69], [7.26, 1.95, 9.23], [4.75, 6.43, 6.16], [2.41, 7.49, 4.88], [4.7, 2.39, 10.42], [7.07, 9.97, 8.17], [9.67, 6.45, 7.36], [2.84, 4.87, 4.32], [2.85, 9.47, 6.33], [7.43, 1.81, 3.44], [8.59, 8.89, 1.48], [6.12, 5.59, 1.12], [6.16, 4.74, 9.59], [6.29, 3.19, 7.1]], "Si": [[0.68, 2.19, 8.73], [7.81, 2.76, 2.23], [1.23, 2.52, 2.8], [8.73, 5.29, 6.8], [7.61, 2.94, 8.0], [3.58, 10.2, 7.55], [3.82, 3.69, 3.9], [9.36, 8.14, 0.28], [7.14, 9.52, 1.12], [9.87, 10.39, 5.38]], "Zr": [[2.7, 4.84, 9.01], [3.1, 7.33, 6.91], [8.7, 0.3, 8.84], [5.69, 5.51, 7.82]]}}, "density": {"method": "The volume that VASP's r²SCAN+rVV10 gave after the learned potential's quench.", "known_error": "It was 4% from the measured density (root mean square) in 45 oxide glasses and dense films.", "g_per_cm3": 3.03}, "thermal_conductivity": {"method": "Calculated by the harmonic theory of Allen and Feldman, in r²SCAN+rVV10 without spin, by our plane-wave PAW DFT code. That relaxed the cell's atoms again at its volume, to 0.003 eV/Å, and found its force constants by perturbation theory, at 500 eV and Γ. They were interpolated to 4×4×4 wavevectors, with the long-ranged forces of the Born charges. A mode's diffusivity sums its couplings to the others by the heat flux, and we gave that sum's delta function a Gaussian's standard deviation of 1.5 meV, which is four spacings of the lower half of the modes. The modes have Bose–Einstein statistics, and the structure is frozen at every temperature. Anharmonicity, the long free paths of sound waves, any electrons' heat and a film's interfaces are left out.", "known_error": "It usually reads low, and it failed its check on films. For about 55 bulk oxide glasses at room temperature, it gave a median 0.8 of the measured value, and 0.65 to 1.1 for eight in ten. About a quarter of those were measured as diffusivities, which we multiplied by our own heat capacities. For 19 oxide and nitride films the median was 0.8 too, but that range was 0.5 to 1.6, and it predicted the changes between one laboratory's films no better than assuming none. In–Zn and In–Ga–Zn oxides read 0.45 to 0.75, and no oxide of Hf or Zr could be checked. Other temperatures are nearly unchecked, and the cold values can be much lower still, as Si₃N₄'s was at 100 K.", "at_300_k_w_per_m_k": 1.02, "along_x_y_and_z_at_300_k_w_per_m_k": [1.05, 1.03, 0.98], "by_temperature_w_per_m_k": {"100 K": 0.446, "150 K": 0.662, "200 K": 0.821, "250 K": 0.937, "300 K": 1.02, "400 K": 1.13, "500 K": 1.2, "600 K": 1.24}}, "dielectric_response": {"method": "Perturbation theory in r²SCAN+rVV10 by our DFT code, on a shifted 2×2×2 mesh, with the ions' part from the harmonic modes at Γ. One soft mode can dominate that part in a cell.", "known_error": "These weren't themselves checked against measurements. In 356 oxide cells both constants were a median 2% above those of a method in VASP, whose static constant erred by about 25% against measured oxides. That one was 1.6 to 1.8 times too high for five of nine films with much La or Zr, and only 0.4 to 0.6 of the four highest measured constants, those of Nb₂O₅, SrTa₂O₆, LaLuO₃ and a bismuth borate.", "electronic_dielectric_constant": 2.73, "static_dielectric_constant": 7.41, "mean_born_charges_e": {"Al": 2.75, "O": -1.8, "Si": 3.14, "Zr": 4.41}}, "run_times": ["r²SCAN+rVV10 relaxation, perturbation theory with a field and Allen–Feldman sums in our DFT code (97 atoms): 509 s on 16 vCPUs (AMD EPYC)."]}